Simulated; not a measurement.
{"formula": "Ba3Cr2NbO9", "space_group": "P-3m1", "property": "Bader charges", "method": {"name": "r²SCAN+U (U = 1 eV on Cr), with Bader's analysis of the density", "program": "our DFT code", "known_error": "In our tests on over 100 crystals, our DFT code's and VASP's mean charges of an element differed by 0.01 e in the median, and by about 0.3 e at most, in perchlorates, where our DFT code's match a calculation with all the electrons."}, "notes": ["Sites are numbered by element in the order of the structure's list, and are given only where an element's atoms differ by 0.05 e or more.", "A range is over the atoms of one site, which the magnetic order or its distortion makes unlike.", "A Bader charge is not an oxidation state: in a salt it's usually smaller, and in an alloy it also counts how the atoms share the space.", "Our own script averages the atoms' charges, and gives any maximum of the density on a bond between two like atoms of a non-metal or metalloid to those atoms.", "Electrons between the atoms, as in an electride, count as an atom's unless the density has a maximum there.", "The remaining notes are on the crystal's structure and ground state.", "r²SCAN+U can choose the wrong magnetic order, or give one to a crystal that really has none."], "caution": "The crystal's structure or ground state is in some doubt; see the notes after the results.", "values": {"mean_charges_e": {"Ba": 1.58, "Cr": 1.98, "Nb": 2.78, "O": -1.27}, "charges_of_unlike_sites_e": {"O1": {"from": -1.29, "to": -1.23}, "O2": -1.29}, "mean_basin_volumes_Å3": {"Ba": 20.1, "Cr": 7.4, "Nb": 8.9, "O": 11.9}}, "structure": {"cell": {"a": 5.645, "c": 6.922}, "sites": [["Ba", "1a", 0, 0, 0], ["Ba", "2d", "1/3", "2/3", 0.3263], ["Cr", "2d", "1/3", "2/3", 0.8421], ["Nb", "1b", 0, 0, 0.5], ["O", "3e", 0.5, 0, 0], ["O", "6i", 0.1671, 0.8329, 0.6671]], "relaxed_in": "r²SCAN+U (U = 1 eV on Cr)", "starting_structure": "a calculated one from the Alexandria database"}, "ground_state": {"method": "r²SCAN+U", "program": "our DFT code", "energy_above_hull_meV_per_atom": 46, "magnetic_order": "antiferromagnetic", "kind_of_order_is_decided_in_this_method": false}, "notes_on_the_results": {"notes": ["The remaining notes are on the crystal's structure and ground state.", "The magnetic order is undecided, since the states that were compared may fill their orbitals differently.", "In its magnetic order, a distortion strains the crystal by up to 0.9% and shifts atoms by up to 0.03 Å, which is averaged out in the structure that is given.", "The ground state's Fermi level lies about 0.3 eV below a gap of about 1.4 eV, with 2 holes between them for every 30 atoms.", "The crystal comes out as a metal with its U, which suits insulators: a U favours moments, and an order of charges or orbitals that would open a gap can be missed."]}, "run_times": {"this_property": ["Our DFT code, r²SCAN+U single point with Bader charges (30 atoms, 144 k-points, spin-polarised): 54 s on 16 vCPUs (AMD EPYC)."]}}